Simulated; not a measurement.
{"material": "Lu on 4H-SiC(000-1)", "family": "contacts to silicon carbide", "design": {"semiconductor": "4H-SiC", "face": "(000-1)", "contact": "Lu"}, "name": "Lu on 4H-SiC(000-1)", "semiconductor": "4H-SiC", "semiconductor_face": "(000-1)", "contact": "Lu", "contact_structure": "hcp", "contact_space_group": "P6_3/mmc", "spin": "none, so any magnetic order is left out", "terminating_element": null, "segregated_element": null, "method": "Periodic cells of alternating semiconductor and contact, each with two interfaces and its own orientation of the contact, which takes the strain. The learned potential PET-MAD chose each cell's endings and arrangement. Our DFT code then relaxed all but the semiconductor's middle in r²SCAN (PAW, 480 eV). A barrier joins r²SCAN's Fermi level to the bulk's HSE06 band edges through the electrostatic potential in that middle, with spin–orbit coupling in the valence edge. It is the named face's, and the interface energy is the mean of that face's and the opposite one's. The interface energy is against the bulk semiconductor and the strained contact, whose strain energy is the learned potential's, at the chemical potentials given, which are in the middle of any range that is left free, and against the pure element for any added atoms. That with no reservoir has each cell at the potentials that favour it least, of those that the two crystals allow. A relaxation has settled once its forces are under 0.12 eV/Å and the next step promises under 0.03 eV, or once they are under 0.35 eV/Å and two steps have gained under 0.03 eV.", "check_against_measurements": {"summary": "This method failed its comparison with measurements on such contacts. Against 8 published barriers of cleanly laid or reacted contacts on bare 6H-SiC, it was 0.39 eV off (root mean square), and 0.18 eV too high on average. Seven more, on oxygen-covered 3C-SiC, were 0.71 eV too low. Over all 15, the difference between two contacts was 0.51 eV off, which is worse than the 0.41 eV of predicting none, and had the right sign in only 12 of 23 pairs that differ by 0.2 eV or more. Most compounds, and interface energies, are unchecked. The calculated gaps are 0.11 to 0.14 eV under the measured ones in Hara's thesis (Kyoto University). So these values are this method's, and aren't known to be a real contact's.", "properties": {}}, "known_limit": "Where our DFT code holds a lanthanide's 4f shell in the core, it uses pslibrary's PAW files with an added f projector. That projector was set by agreement with VASP, so a repeat in VASP isn't wholly independent.", "notes": ["with one cell, the barrier is that of the arrangement found, and another search could give a different one", "on this polar face the barrier is rough, as the potential's slope in the semiconductor's middle is followed in a straight line to the face", "the 4f electrons of Lu are held in the core, as for a trivalent atom", "every interface is clean and at 0 K; the search lets the outer 3 to 4 Å of each crystal mix, which for a reactive metal can take up most or all of the contact, as that may be only 11 Å thick", "the search is short and can miss the lowest arrangement, and the barriers have no image lowering or band bending", "the k-mesh is shifted to leave out the zone's centre, so states at a band's very edge aren't sampled; a negative barrier means that the Fermi level lies in the band, and its size is rough", "VASP supplied the band edges' small steps from the k-mesh to the true extrema, and the spin–orbit shift", "the search could add or remove outer atoms, so the element that meets the contact needn't be the one that usually ends this face"], "electron_barrier_eV": 1.44, "hole_barrier_eV": 1.69, "hse06_band_gap_eV": 3.14, "interface_energy_J_per_m2": 0.61, "interface_energy_with_no_reservoir_J_per_m2": 0.61, "values_are": "means over the cells", "cells_without_a_result": 0, "barrier_standard_error_eV": 0.27, "barrier_standard_error_is": "from the 0.27 eV by which such a contact's cells usually scatter", "chemical_potentials_against_the_elements_eV": {"Si": -0.36, "C": -0.36, "Lu": 0.0}, "cells": [{"contact_face": "(0001)", "contact_strains_percent": [0.9, 0.9], "area_angstrom2": 32.8, "formula": "C32Lu18Si32", "electron_barrier_eV": 1.44, "hole_barrier_eV": 1.69, "interface_energy_J_per_m2": 0.61, "rough_electron_barrier_at_the_opposite_face_eV": 1.33, "k_mesh": [6, 6, 1], "largest_force_eV_per_angstrom": 0.148, "relaxation_settled": true, "thickest_mixed_layer_angstrom": 0.0, "contact_atoms": 18, "contact_atoms_over_3.6_angstrom_from_the_semiconductors": 12, "structure_from_the_learned_potential": {"lattice_angstrom": [[6.152, 0.0, 0.0], [3.076, 5.327, 0.0], [1.308, 0.576, 36.447]], "species": ["Lu", "Lu", "Lu", "Lu", "Lu", "Lu", "Si", "Si", "C", "C", "C", "C", "Si", "Si", "Si", "Si", "Si", "Si", "C", "C", "C", "C", "Si", "Si", "Si", "Si", "C", "C", "C", "C", "Si", "Si", "Si", "Si", "C", "C", "C", "C", "Si", "Si", "Si", "Si", "C", "C", "C", "C", "Si", "Si", "Si", "Si", "C", "C", "C", "C", "Si", "Si", "Si", "Si", "C", "C", "C", "C", "Si", "Si", "Si", "Si", "C", "C", "C", "C", "Lu", "Lu", "Lu", "Lu", "Lu", "Lu", "Lu", "Lu", "Lu", "Lu", "Lu", "Lu"], "cartesian_positions_angstrom": [[3.345, 3.9, -13.196], [3.311, 0.368, -13.143], [6.419, 2.177, -13.107], [2.424, 2.092, -10.398], [5.432, 0.259, -10.539], [5.194, 4.024, -10.398], [1.483, 0.834, -7.923], [3.09, 3.612, -7.925], [7.721, 4.486, -7.224], [6.14, 1.746, -7.216], [3.01, 1.809, -7.301], [4.666, 4.404, -7.268], [4.563, 0.94, -7.898], [6.256, 3.506, -7.851], [3.054, 1.788, -5.372], [4.63, 4.429, -5.359], [6.147, 1.767, -5.337], [7.699, 4.456, -5.34], [4.597, 0.901, -4.723], [6.163, 3.549, -4.722], [1.537, 0.88, -4.73], [3.082, 3.557, -4.73], [4.614, 0.888, -2.832], [6.152, 3.552, -2.832], [1.538, 0.888, -2.832], [3.076, 3.552, -2.832], [0.0, 0.0, -2.209], [7.69, 2.664, -2.209], [6.152, 5.327, -2.209], [4.614, 2.664, -2.209], [0.0, 0.0, -0.315], [7.69, 2.664, -0.315], [6.152, 5.327, -0.315], [4.614, 2.664, -0.315], [4.614, 0.888, 0.315], [6.152, 3.552, 0.315], [1.538, 0.888, 0.315], [3.076, 3.552, 0.315], [4.614, 0.888, 2.203], [6.152, 3.552, 2.203], [1.538, 0.888, 2.203], [3.076, 3.552, 2.203], [3.076, 1.776, 2.826], [4.614, 4.44, 2.826], [6.152, 1.776, 2.826], [7.69, 4.44, 2.826], [3.077, 1.774, 4.724], [4.614, 4.439, 4.72], [6.15, 1.774, 4.724], [7.689, 4.44, 4.724], [4.613, 0.887, 5.361], [6.15, 3.551, 5.352], [1.538, 0.886, 5.352], [3.076, 3.551, 5.352], [1.538, 0.877, 7.24], [3.083, 3.554, 7.24], [6.143, 3.553, 7.24], [4.613, 0.885, 7.256], [1.538, 2.661, 7.842], [3.082, 5.322, 7.869], [4.613, 2.668, 7.868], [6.145, 5.32, 7.869], [1.537, 2.662, 9.716], [4.612, 2.64, 9.777], [6.133, 0.01, 9.778], [3.098, 0.008, 9.777], [4.613, 0.885, 10.345], [1.54, 0.895, 10.445], [3.07, 3.549, 10.446], [6.158, 3.54, 10.444], [4.634, 4.45, 12.138], [1.568, 2.675, 12.431], [4.66, 0.91, 12.642], [6.63, 4.434, 15.186], [3.597, 2.791, 15.186], [0.62, 0.913, 15.197], [7.718, 2.713, 17.886], [4.642, 4.489, 17.911], [4.643, 0.937, 17.851], [6.707, 4.494, 20.579], [6.683, 0.956, 20.593], [3.606, 2.706, 20.58]]}, "structure_relaxed_in_r2scan": {"lattice_angstrom": [[6.152, 0.0, 0.0], [3.076, 5.327, 0.0], [1.513, 0.818, 36.361]], "species": ["Lu", "Lu", "Lu", "Lu", "Lu", "Lu", "Si", "Si", "C", "C", "C", "C", "Si", "Si", "Si", "Si", "Si", "Si", "C", "C", "C", "C", "Si", "Si", "Si", "Si", "C", "C", "C", "C", "Si", "Si", "Si", "Si", "C", "C", "C", "C", "Si", "Si", "Si", "Si", "C", "C", "C", "C", "Si", "Si", "Si", "Si", "C", "C", "C", "C", "Si", "Si", "Si", "Si", "C", "C", "C", "C", "Si", "Si", "Si", "Si", "C", "C", "C", "C", "Lu", "Lu", "Lu", "Lu", "Lu", "Lu", "Lu", "Lu", "Lu", "Lu", "Lu", "Lu"], "cartesian_positions_angstrom": [[3.094, 3.599, -13.134], [3.086, 0.05, -13.093], [6.167, 1.825, -12.722], [2.595, 1.79, -10.199], [4.855, -0.446, -10.215], [4.864, 4.044, -10.194], [1.461, 0.792, -7.901], [3.078, 3.562, -7.879], [7.74, 4.527, -7.256], [6.155, 1.782, -7.226], [2.985, 1.786, -7.261], [4.662, 4.366, -7.261], [4.566, 1.017, -7.903], [6.287, 3.541, -7.899], [3.046, 1.78, -5.356], [4.631, 4.417, -5.356], [6.153, 1.779, -5.347], [7.706, 4.47, -5.354], [4.602, 0.908, -4.722], [6.172, 3.557, -4.722], [1.531, 0.872, -4.723], [3.077, 3.555, -4.726], [4.614, 0.888, -2.832], [6.152, 3.552, -2.832], [1.538, 0.888, -2.832], [3.076, 3.552, -2.832], [0.0, 0.0, -2.209], [7.69, 2.664, -2.209], [6.152, 5.327, -2.209], [4.614, 2.664, -2.209], [0.0, 0.0, -0.315], [7.69, 2.664, -0.315], [6.152, 5.327, -0.315], [4.614, 2.664, -0.315], [4.614, 0.888, 0.315], [6.152, 3.552, 0.315], [1.538, 0.888, 0.315], [3.076, 3.552, 0.315], [4.614, 0.888, 2.203], [6.152, 3.552, 2.203], [1.538, 0.888, 2.203], [3.076, 3.552, 2.203], [3.076, 1.776, 2.826], [4.614, 4.44, 2.826], [6.152, 1.776, 2.826], [7.69, 4.44, 2.826], [3.077, 1.775, 4.722], [4.614, 4.439, 4.719], [6.15, 1.775, 4.722], [7.689, 4.44, 4.722], [4.614, 0.888, 5.36], [6.151, 3.552, 5.35], [1.538, 0.887, 5.349], [3.076, 3.552, 5.35], [1.538, 0.878, 7.237], [3.084, 3.556, 7.237], [6.144, 3.555, 7.237], [4.614, 0.887, 7.257], [1.538, 2.663, 7.843], [3.084, 5.323, 7.868], [4.613, 2.672, 7.868], [6.144, 5.322, 7.868], [1.538, 2.662, 9.708], [4.614, 2.635, 9.776], [6.129, 0.012, 9.777], [3.1, 0.011, 9.777], [4.614, 0.886, 10.343], [1.54, 0.903, 10.461], [3.062, 3.543, 10.461], [6.165, 3.541, 10.461], [4.614, 4.441, 12.081], [1.537, 2.668, 12.377], [4.612, 0.892, 12.608], [6.615, 4.392, 15.204], [3.565, 2.721, 15.208], [0.568, 0.866, 15.206], [7.68, 2.663, 17.856], [4.606, 4.436, 17.958], [4.605, 0.882, 17.854], [6.684, 4.403, 20.605], [6.665, 0.918, 20.609], [3.542, 2.638, 20.607]]}}], "run_times": ["structure search with the learned potential PET-MAD (82 atoms): 374 s on 16 vCPUs (AMD EPYC).", "r²SCAN relaxation in our DFT code (82 atoms): 336 s on 16 vCPUs (AMD EPYC).", "r²SCAN single point in our DFT code (82 atoms): 242 s on 16 vCPUs (Intel Xeon)."]}